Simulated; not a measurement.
{"formula": "EuBi2O4Cl", "space_group": "P4/mmm", "property": "phonon spectrum", "method": {"name": "harmonic phonons by finite displacements in r²SCAN", "program": "The DFT code for the forces and phonopy 4.13 for the interpolation, with our own scripts for the force constants and sums", "known_error": "In our tests of r²SCAN on magnetic insulators, mostly with a U, the highest optical frequency at Γ, without any longitudinal shift, was typically 1% from the measured one and at worst 35% (17 crystals), and the entropy, which lacks the spins' part, up to 22% too low (4)."}, "notes": ["The force constants are from frozen waves at 8 distinct wavevectors, on a superlattice that is at least 7 Å across.", "Its magnetic state has less symmetry than its space group, as has any distortion that comes with it, which can split modes, and where it makes two kinds of one named point, the softer is listed.", "The LO–TO splitting is from Born charges and ε∞ found by perturbation theory with PBEsol+U, on the crystal as relaxed in PBEsol+U, with a U of 8.8 eV on Eu, so the longitudinal modes and the highest frequency are less sure than the rest.", "The sums over the modes are given whether or not the crystal survives to each temperature, and leave out anharmonicity, thermal expansion and the spins' part.", "An instability between the calculated wavevectors could be missed, as could a weak one to a uniform strain.", "The Debye temperature is that of a Debye spectrum with the same mean frequency, and can lie far from the usual one, which rests on the sound waves.", "Wavevectors q are in the reciprocal axes of the conventional cell.", "The vibrations are calculated without spin–orbit coupling, which can shift them with such heavy atoms.", "The remaining notes are on the crystal's structure and ground state.", "r²SCAN puts Eu's filled 4f levels too high, which narrows the gap of a compound of divalent Eu or closes it, and its volume can be 5% too small. It also binds trivalent Eu too weakly, by about 0.6 eV for each Eu atom beyond its usual error, in our test against measurement.", "Beside the open 4f shell of trivalent Ce, Eu or Yb, the gap in r²SCAN usually opens at the 4f levels, and was 4 to 8 times too narrow in our tests on five oxides.", "r²SCAN can choose the wrong magnetic order, or give one to a crystal that really has none."], "caution": "Some of these results are doubtful; see the notes after them.", "values": {"has_imaginary_modes": false, "highest_frequency_cm-1": 575, "optical_frequencies_at_gamma_cm-1": [55, 55, 88, 88, 110, 113, 113, 120, 195, 273, 273, 288, 289, 320, 400, 428, 447, 447, 450, 450, 529], "frequencies_at_zone_boundary_cm-1": {"Z": [19, 19, 43, 53, 53, 88, 88, 103, 111, 111, 166, 194, 274, 274, 288, 289, 320, 400, 447, 447, 450, 450, 517, 528], "X": [66, 68, 77, 92, 100, 103, 108, 114, 122, 145, 174, 179, 266, 373, 375, 377, 382, 385, 385, 409, 431, 477, 479, 504], "R": [67, 67, 86, 87, 103, 104, 105, 113, 122, 136, 179, 179, 265, 373, 375, 377, 383, 384, 386, 408, 430, 477, 484, 498], "M": [103, 103, 112, 113, 125, 125, 126, 129, 135, 135, 188, 188, 228, 232, 250, 268, 276, 278, 359, 359, 458, 524, 546, 575], "A": [105, 105, 115, 120, 121, 122, 122, 125, 134, 134, 188, 188, 228, 232, 250, 268, 277, 279, 358, 358, 460, 522, 557, 566]}, "dispersion_cm-1": {"(ζ, 0, 0)": {"ζ = 0": [0, 0, 0, 55, 55, 88, 110, 112, 113, 120, 120, 195, 273, 273, 289, 320, 400, 416, 428, 447, 447, 449, 521, 529], "ζ = 1/8": [19, 32, 48, 58, 69, 90, 106, 110, 113, 121, 132, 186, 285, 288, 299, 321, 396, 416, 420, 444, 447, 458, 517, 527], "ζ = 1/4*": [31, 54, 62, 87, 95, 97, 110, 110, 113, 127, 156, 179, 304, 313, 324, 338, 383, 399, 433, 435, 438, 459, 490, 519], "ζ = 3/8*": [59, 65, 65, 92, 101, 105, 110, 114, 120, 138, 173, 174, 279, 350, 356, 363, 377, 387, 413, 423, 435, 471, 479, 509], "ζ = 1/2": [66, 68, 77, 92, 100, 103, 108, 114, 122, 145, 174, 179, 266, 373, 375, 377, 382, 385, 385, 409, 431, 477, 479, 504]}, "(ζ, ζ, 0)": {"ζ = 0": [0, 0, 0, 55, 55, 88, 110, 112, 113, 120, 120, 195, 273, 273, 289, 320, 400, 416, 428, 447, 447, 449, 521, 529], "ζ = 1/8*": [9, 42, 70, 71, 77, 94, 102, 110, 126, 126, 136, 184, 272, 283, 316, 332, 399, 409, 427, 430, 431, 464, 504, 535], "ζ = 1/4*": [54, 73, 95, 99, 101, 108, 109, 111, 136, 153, 158, 169, 262, 273, 304, 349, 367, 372, 395, 419, 429, 490, 501, 552], "ζ = 3/8*": [93, 94, 99, 111, 114, 120, 120, 124, 134, 152, 178, 181, 242, 263, 281, 286, 300, 302, 372, 383, 449, 513, 535, 568], "ζ = 1/2": [103, 103, 112, 113, 125, 125, 126, 129, 135, 135, 188, 188, 228, 232, 250, 268, 276, 278, 359, 359, 458, 524, 546, 575]}, "(0, 0, ζ)": {"ζ = 0": [0, 0, 0, 55, 55, 88, 88, 113, 113, 120, 154, 195, 273, 273, 289, 289, 320, 400, 447, 447, 449, 449, 522, 529], "ζ = 1/8*": [7, 7, 15, 55, 55, 88, 88, 113, 113, 117, 156, 195, 273, 274, 288, 289, 320, 400, 447, 447, 449, 449, 521, 529], "ζ = 1/4*": [13, 13, 29, 55, 55, 88, 88, 111, 112, 112, 161, 194, 274, 274, 288, 289, 320, 400, 447, 447, 450, 450, 519, 529], "ζ = 3/8*": [18, 18, 39, 54, 54, 88, 88, 106, 111, 111, 164, 194, 274, 274, 288, 289, 320, 400, 447, 447, 450, 450, 517, 528], "ζ = 1/2": [19, 19, 43, 53, 53, 88, 88, 103, 111, 111, 166, 194, 274, 274, 288, 289, 320, 400, 447, 447, 450, 450, 517, 528]}}, "density_of_states": {"bin_width_cm-1": 40, "percent_of_modes": [1, 7, 24, 10, 7, 0, 5, 8, 5, 9, 9, 3, 7, 4, 1]}, "mean_frequency_cm-1": 253, "mean_frequency_by_element_cm-1": {"Eu": 140, "Bi": 112, "O": 385, "Cl": 115}, "debye_temperature_of_the_mean_frequency_K": 484, "widest_gap_cm-1": 33, "branch_groups": [{"branches": 12, "range_cm-1": [0, 195], "kinetic_energy_percent": {"Bi": 48, "Cl": 25, "Eu": 24}}, {"branches": 12, "range_cm-1": [228, 575], "kinetic_energy_percent": {"O": 97}}], "zero_point_energy_meV_per_atom": 47.0, "vibrational_free_energy_meV_per_atom": {"50 K": 46, "100 K": 43, "200 K": 28, "298 K": 4, "600 K": -110, "1000 K": -319}, "vibrational_entropy_J_per_K_mol_atoms": {"50 K": 3.1, "100 K": 9.1, "200 K": 19.7, "298 K": 27.7, "600 K": 43.7, "1000 K": 56.1}, "isochoric_heat_capacity_J_per_K_mol_atoms": {"50 K": 5.9, "100 K": 11.8, "200 K": 18.5, "298 K": 21.4, "600 K": 23.9, "1000 K": 24.6}, "isochoric_specific_heat_at_298_K_J_per_g_K": 0.256, "mean_on_site_force_constant_N_per_m": {"Eu": 208, "Bi": 206, "O": 149, "Cl": 29}, "rms_displacement_along_one_axis_at_298_K_Å": null, "rms_displacement_along_one_axis_at_0_K_Å": null, "rms_displacement_by_axis_at_298_K_Å": null}, "structure": {"cell": {"a": 3.891, "c": 9.032}, "sites": [["Eu", "1a", 0, 0, 0], ["Bi", "2h", 0.5, 0.5, 0.2794], ["O", "4i", 0, 0.5, 0.1583], ["Cl", "1b", 0, 0, 0.5]], "relaxed_in": "r²SCAN", "starting_structure": "a measured one from the Crystallography Open Database"}, "ground_state": {"method": "r²SCAN", "program": "dft", "energy_above_hull_meV_per_atom": 0, "magnetic_order": "antiferromagnetic"}, "notes_on_the_results": {"notes": ["No mode is imaginary at the wavevectors that were calculated. Between them the interpolation dips to 11i cm⁻¹ in a few modes, which is probably its own error. Calculated directly at q = (1/8, 0, 0), where it gave 9i, the lowest mode is 19 cm⁻¹.", "The optical frequencies at Γ are without the shift of the longitudinal modes, which takes none above the highest.", "The zone's boundary is listed only where a wave doubles the cell. The softest mode there has 70% of its kinetic energy on Bi and 22% on Eu, and moves the atoms mostly perpendicular to c.", "The displacements are unsettled and may be far off, and the sums at 50 to 200 K are less sure than the rest, since they rest on the longest waves, which the interpolation makes too soft.", "The forces are those of its calculated antiferromagnetic order at 0 K.", "The dispersion's lines are in the reciprocal axes of the conventional cell, and run from Γ up to the wave that doubles the primitive cell. A point with * is interpolated, which is least sure for the lowest branches, and can make a real mode imaginary. At ζ = 0 the longitudinal modes have their shift for that direction. On a superlattice under 10 Å across, a low mode with * can be off by half or more, as one was in our test of HfVGe. The moments make some equivalent directions unlike. Each line is only one of those, and its indices don't say which. Here the interpolation may well make the lowest modes too soft.", "The remaining notes are on the crystal's structure and ground state.", "Its Eu has a moment of about 6 μB, which marks it as trivalent, or nearly so. The real trivalent ion has no moment in its ground state, since its orbital moment, which is left out here, cancels its spin. r²SCAN also puts its one empty majority-spin 4f level at or just above the Fermi level, which closes any real gap or makes it far too narrow."]}, "run_times": {"this_property": ["r²SCAN single point, 45 runs (spin-polarised): from 18 s (16 atoms, 240 k-points) to 13 min (128 atoms, 40 k-points) on 16 vCPUs (AMD EPYC), summing to 95 min.", "PBEsol+U single point, 4 runs (16 atoms, spin-polarised): from 8 s (24 k-points, light settings) to 13 s (32 k-points) on 4 vCPUs (AMD EPYC), summing to 39 s.", "PBEsol+U search for the lowest filling of the orbitals, 2 runs (16 atoms, 12 k-points, spin-polarised, light settings): 7 to 26 s each on 4 vCPUs (AMD EPYC).", "PBEsol+U relaxation (16 atoms, 32 k-points, spin-polarised, 7 steps): 24 s on 4 vCPUs (AMD EPYC).", "PBEsol+U relaxation (16 atoms, 150 k-points, spin-polarised, 2 steps): 14 s on 16 vCPUs (AMD EPYC).", "PBEsol+U single point with band energies, 2 runs (16 atoms, 150 k-points, spin-polarised): 11 s (bands at 16 k-points) and 16 s (bands at 65 k-points) on 16 vCPUs (AMD EPYC).", "PBEsol+U DFPT permittivity and Born charges with their ground state (16 atoms, 80 k-points, further k-points of its own for the field's response, spin-polarised): 1.7 min on 16 vCPUs (AMD EPYC).", "phonopy, phonon spectrum and thermal properties from given force constants (8 atoms): 2 s on 4 vCPUs (AMD EPYC).", "phonopy, phonon density of states from given force constants (8 atoms): 2 s on 4 vCPUs (AMD EPYC).", "phonopy, phonon dispersion from given force constants (8 atoms): 2 s on 4 vCPUs (AMD EPYC).", "Together these used 26 vCPU-hours."]}}